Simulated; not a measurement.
{"material": "amorphous Hf₄₇Si₃₉Al₁₄ oxide", "family": "amorphous high-κ oxides", "design": {"base": "Hf", "second": "Al", "second_percent": 14, "third": "Si", "third_percent": 39, "fourth": null, "fourth_percent": 0, "nitrogen": 0}, "nominal_atomic_percent": {"Al": 4.78, "Hf": 16.04, "O": 65.87, "Si": 13.31}, "method": "One cell of this glass, which learned potentials quenched from the melt and DFT then relaxed. One cell's values scatter about the glass's. Springs kept the hot anions from pairing. So fast a quench leaves more disorder than a real glass has, and the composition may really crystallise or unmix. VASP then calculated the cells in r²SCAN+rVV10 at one k-point, without spin. A cell counts as relaxed if no force is over 0.15 eV/Å. A learned potential proposes how the ions follow a strain or a field, and directions in which it slides are pinned. That can leave one cell's modulus a fifth too high. The moduli are Voigt's averages, an upper bound. Neighbours are counted within 1.32 times the cation's usual distance to its three nearest anions, and their means are over the cations. The mean bond length averages each kind of bond's median. The formation energy is from the elements' crystals and molecules, whose runs had their own cutoff and k-meshes, with no correction. The electrons' responses are plain r²SCAN's. The spectrum is of independent electrons on a finer mesh, with the empty bands raised by HSE06's shift. Tauc's line is fitted where α is 30,000 to 200,000 per cm, and no gap is given where it ends well below the cells' lowest transitions. The index is at 633 nm, from ε∞ in a finite field, with that spectrum's dispersion.", "check_against_measurements": {"summary": "Against measurements on dense films and bulk glasses of oxides and oxynitrides, this method's mean error, and its root-mean-square error in a change, were: density 1% low and 5% (45 cases); Young's modulus 18% low and 21% (29 cases); index 1% high and 3% (34 cases); dielectric constant κ 3% low and 37% (76 cases); Tauc gap 13% low and 23% (31 cases, and 1 with no value). Over amorphous materials of all sorts, they were 1% high and 2% for 50 bond lengths, and 1% high and 13% for 53 coordination numbers. No formation energy or thermal conductivity was compared.", "properties": {"density": {"bar": "met", "least_change_taken_as_resolved": "12%"}, "Young's modulus": {"bar": "missed, with an error in a change of 21% (23% among films), against a bar of 11% and 64% for predicting no change", "least_change_taken_as_resolved": "26%"}, "refractive index": {"bar": "missed, with an error in a change of 4.1% among films, against a bar of 3.5% and 19% for predicting no change", "least_change_taken_as_resolved": "7%"}, "dielectric constant κ": {"bar": "missed, with an error in a change of 37% (45% among films), against a bar of 15% and 90% for predicting no change", "least_change_taken_as_resolved": "57%"}, "Tauc gap": {"bar": "missed, with an error in a change of 23%, against a bar of 9% and 39% for predicting no change", "least_change_taken_as_resolved": "26%"}, "mean bond length": {"bar": "missed, with an error in a change of 2.7% among films, against a bar of 2% and 22% for predicting no change", "least_change_taken_as_resolved": "4%"}, "mean coordination number": {"bar": "missed, with an error in a change of 13% (15% among films), against a bar of 10% and 69% for predicting no change", "least_change_taken_as_resolved": "17%"}}}, "atoms_in_the_cell": {"Al": 4, "Hf": 16, "O": 64, "Si": 13}, "density_g_per_cm3": 5.596, "youngs_modulus_gpa": 105.856, "mean_coordination": 4.939, "mean_bond_length_angstrom": 1.903, "formation_energy_ev_per_atom": -3.322, "static_dielectric_constant": 9.151, "refractive_index": 1.771, "tauc_gap_ev": 5.943, "bulk_modulus_gpa": 95.326, "shear_modulus_gpa": 40.252, "electronic_dielectric_constant": 3.072, "hse06_gap_between_levels_at_gamma_ev": 5.511, "failures": [], "structure_from_the_learned_potential": {"cubic_cell_side_angstrom": 10.893, "positions_angstrom": {"Al": [[9.256, 1.626, 4.604], [2.768, 3.793, 8.699], [6.666, 1.285, 0.042], [4.866, 1.317, 6.555]], "Hf": [[1.68, 0.323, 1.476], [9.272, 3.52, 10.251], [8.787, 4.41, 5.675], [3.261, 8.286, 1.713], [1.93, 0.991, 4.694], [10.058, 10.111, 6.629], [7.575, 1.623, 7.81], [7.674, 6.692, 10.641], [9.857, 6.629, 7.992], [6.307, 4.61, 7.905], [2.38, 0.252, 8.906], [7.248, 9.413, 8.697], [0.335, 2.14, 7.237], [0.322, 3.706, 2.772], [1.687, 5.452, 5.83], [3.448, 4.725, 3.067]], "O": [[10.812, 0.778, 5.36], [1.696, 4.525, 4.077], [6.552, 4.805, 5.877], [3.443, 0.306, 2.844], [10.385, 3.08, 8.822], [6.385, 0.371, 6.472], [3.817, 8.631, 3.929], [5.413, 8.787, 8.554], [5.599, 8.496, 2.206], [5.792, 2.782, 0.293], [1.918, 4.602, 9.959], [7.691, 2.81, 4.601], [7.493, 8.928, 6.696], [1.737, 2.512, 5.889], [6.17, 0.008, 1.089], [3.639, 2.814, 2.669], [10.38, 2.844, 1.034], [5.401, 6.338, 7.613], [10.615, 5.305, 6.426], [7.594, 3.191, 9.058], [4.29, 9.158, 0.258], [8.57, 10.774, 5.197], [10.098, 5.251, 2.249], [8.455, 7.776, 9.044], [8.401, 1.663, 0.274], [2.617, 4.751, 7.3], [6.302, 5.295, 10.161], [6.93, 8.675, 10.787], [1.805, 4.739, 1.664], [1.662, 9.318, 1.979], [9.136, 1.268, 2.866], [2.343, 6.988, 0.141], [6.711, 0.482, 9.336], [7.878, 6.546, 1.681], [2.091, 9.997, 5.394], [4.146, 1.474, 4.929], [6.245, 9.649, 4.409], [3.83, 0.481, 7.639], [8.775, 10.792, 8.004], [1.863, 9.256, 9.525], [9.106, 2.363, 6.602], [5.956, 7.01, 4.429], [7.798, 3.935, 2.188], [3.657, 6.542, 2.423], [4.065, 8.389, 6.413], [2.637, 0.818, 10.769], [10.654, 0.252, 0.884], [0.573, 0.213, 7.789], [8.388, 5.63, 4.176], [3.219, 7.219, 8.609], [10.224, 8.199, 6.843], [10.132, 3.318, 4.429], [1.126, 1.678, 2.963], [5.875, 2.662, 7.187], [8.284, 5.272, 7.528], [9.203, 5.508, 10.143], [1.881, 7.36, 5.374], [0.615, 6.922, 9.008], [4.532, 3.886, 9.108], [4.066, 4.829, 0.626], [5.985, 1.839, 2.986], [5.699, 4.441, 3.515], [1.967, 2.254, 8.514], [3.964, 5.365, 4.996]], "Si": [[6.826, 3.198, 3.288], [2.485, 5.312, 0.335], [4.536, 7.679, 7.801], [9.618, 1.37, 1.36], [1.948, 7.67, 9.485], [4.403, 1.548, 3.264], [5.451, 8.397, 3.818], [8.55, 5.394, 2.593], [5.187, 4.113, 10.587], [5.568, 5.491, 4.826], [2.881, 8.601, 5.328], [7.161, 10.087, 5.647], [5.787, 9.397, 0.814]]}}, "structure_relaxed_by_dft": {"cubic_cell_side_angstrom": 10.89, "positions_angstrom": {"Al": [[9.25, 1.632, 4.602], [2.773, 3.794, 8.701], [6.657, 1.287, 0.042], [4.861, 1.309, 6.554]], "Hf": [[1.679, 0.323, 1.46], [9.264, 3.528, 10.244], [8.797, 4.407, 5.685], [3.257, 8.294, 1.726], [1.929, 0.997, 4.681], [10.064, 10.114, 6.621], [7.566, 1.616, 7.813], [7.681, 6.699, 10.641], [9.858, 6.623, 8.0], [6.307, 4.601, 7.901], [2.365, 0.26, 8.896], [7.268, 9.405, 8.695], [0.34, 2.165, 7.219], [0.325, 3.691, 2.77], [1.7, 5.442, 5.822], [3.449, 4.715, 3.063]], "O": [[10.816, 0.798, 5.361], [1.69, 4.526, 4.067], [6.549, 4.785, 5.877], [3.446, 0.286, 2.826], [10.381, 3.091, 8.815], [6.386, 0.371, 6.473], [3.812, 8.634, 3.936], [5.436, 8.777, 8.548], [5.586, 8.492, 2.202], [5.788, 2.784, 0.301], [1.941, 4.611, 9.961], [7.697, 2.811, 4.594], [7.509, 8.923, 6.688], [1.763, 2.523, 5.872], [6.159, 0.007, 1.089], [3.629, 2.794, 2.684], [10.38, 2.842, 1.021], [5.391, 6.327, 7.602], [10.619, 5.292, 6.434], [7.589, 3.191, 9.054], [4.277, 9.157, 0.252], [8.572, 10.787, 5.195], [10.099, 5.236, 2.241], [8.457, 7.772, 9.042], [8.388, 1.669, 0.273], [2.611, 4.748, 7.308], [6.313, 5.297, 10.168], [6.923, 8.668, 10.783], [1.808, 4.711, 1.662], [1.649, 9.32, 1.964], [9.143, 1.279, 2.86], [2.34, 6.997, 0.157], [6.72, 0.479, 9.34], [7.869, 6.549, 1.682], [2.084, 10.001, 5.398], [4.156, 1.441, 4.923], [6.247, 9.645, 4.406], [3.826, 0.472, 7.636], [8.774, 10.791, 7.992], [1.845, 9.261, 9.521], [9.096, 2.374, 6.602], [5.944, 7.001, 4.428], [7.791, 3.94, 2.181], [3.622, 6.542, 2.435], [4.059, 8.396, 6.422], [2.641, 0.836, 10.756], [10.652, 0.259, 0.856], [0.557, 0.232, 7.786], [8.393, 5.619, 4.179], [3.226, 7.227, 8.63], [10.238, 8.203, 6.866], [10.139, 3.313, 4.437], [1.121, 1.674, 2.95], [5.862, 2.656, 7.189], [8.275, 5.285, 7.53], [9.202, 5.511, 10.136], [1.878, 7.356, 5.373], [0.618, 6.911, 9.019], [4.532, 3.889, 9.114], [4.076, 4.838, 0.647], [5.988, 1.836, 2.978], [5.694, 4.436, 3.515], [1.964, 2.261, 8.502], [3.954, 5.351, 5.003]], "Si": [[6.826, 3.196, 3.284], [2.491, 5.322, 0.348], [4.539, 7.675, 7.807], [9.614, 1.372, 1.347], [1.945, 7.672, 9.497], [4.41, 1.525, 3.26], [5.446, 8.392, 3.816], [8.551, 5.399, 2.591], [5.193, 4.123, 10.591], [5.561, 5.482, 4.836], [2.878, 8.603, 5.335], [7.165, 10.085, 5.644], [5.776, 9.392, 0.807]]}}, "run_times": ["melt and quench on the learned potential PET-MAD-S 1.6 (with VASP's single points, to correct its pressure), 6 runs (97 to 102 atoms): 2,970 to 7,198 s each on 4 vCPUs (AMD EPYC, Intel Xeon).", "r²SCAN+rVV10 relaxation in VASP, 6 runs (97 to 102 atoms): 327 to 939 s each on 16 vCPUs (AMD EPYC).", "r²SCAN response to a field in VASP, 4 runs (97 to 102 atoms): 1,020 to 2,677 s each on 16 vCPUs (AMD EPYC, Intel Xeon).", "r²SCAN+rVV10 force constants in VASP, 4 runs (97 to 102 atoms): 497 to 695 s each on 16 vCPUs (AMD EPYC, Intel Xeon).", "r²SCAN+rVV10 elastic constants in VASP, 6 runs (97 to 102 atoms): 827 to 1,620 s each on 16 vCPUs (AMD EPYC).", "HSE06 levels in VASP, 4 runs (97 to 102 atoms): 124 to 188 s each on 16 vCPUs (AMD EPYC, Intel Xeon).", "r²SCAN optical spectrum in VASP, 4 runs (97 to 102 atoms): 538 to 654 s each on 16 vCPUs (AMD EPYC, Intel Xeon).", "r²SCAN response to a field in VASP (again, by damped steps, as the Born charges had missed their sum rule) (100 atoms): 1,127 s on 16 vCPUs (Intel Xeon)."]}